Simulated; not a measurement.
{"formula": "MnSe2", "space_group": "Pa-3", "property": "a calculation that gave no result", "of": "the paramagnet's gap, local moment and mass enhancement, from its frontier d bands alone", "method": {"name": "DMFT on the frontier bands, starting from the crystal as relaxed in r²SCAN", "program": "Quantum ESPRESSO 7.5", "settings": {"bands": "r2scan", "kelvin": 600}, "in_general": "Dynamical mean-field theory, by quantum Monte Carlo without magnetic order, on only the r²SCAN d bands at the Fermi level, which must stand apart. U and J come from the constrained RPA, raised by 15% (PBEsol's by 30%) where only some d orbitals count. Only density–density terms are kept. Correlations between atoms, spin–orbit coupling and other bands, which may narrow a gap, are left out. Quantum ESPRESSO gives the bands, our DFT code U and J, w2dynamics the impurity's solution, and TRIQS the lattice sums. Our own scripts choose the bands, run the loop, fit the self-energy, and derive gaps, masses and γ."}, "notes": ["Its times may leave out other runs that it had begun."], "structure": {"cell": {"a": 6.407}, "sites": [["Mn", "4a", 0, 0, 0], ["Se", "8c", 0.3924, 0.3924, 0.3924]], "relaxed_in": "r²SCAN", "starting_structure": "a measured one from the Crystallography Open Database"}, "notes_on_the_results": {"notes": ["In r²SCAN without spin, Mn's d bands at the Fermi level lie too near its other d bands to be treated without them, given Hund's coupling, and other bands cross those."]}, "run_times": {"this_calculation": ["Quantum ESPRESSO, r²SCAN ground state and orbital-projected bands (12 atoms): 5.9 min on 16 vCPUs (AMD EPYC)."]}}